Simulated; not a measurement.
{"material": "amorphous SiO₂/largely crystalline HfO₂ with an oxide layer of 50% Mg and 50% Tm, at 3.6×10¹⁴ cations/cm²", "family": "thinner and thicker dipole layers between amorphous silica and largely crystalline hafnia", "design": {"dopant": "Mg", "codopant": "Tm", "share": 50, "cations": 4}, "added_cations_1e14_per_cm2": {"Mg": 1.81, "Tm": 1.81}, "method": "Learned potentials made this structure. NEP89 quenched the two films, and PET-MAD relaxed them, and then, with every mass set to 25 u, melted the middle of the stack at 5000 K, held it at 3200 K for 4.5 ps, cooled it to 1400 K in 9 ps and then to 100 K, and relaxed it. r²SCAN in our DFT code at 500 eV (PAW, Γ point, dipole correction) then relaxed it for up to 12 steps, towards 0.12 eV/Å. Atoms tagged 0 stayed where the potentials put them, and those tagged 2 moved as one body. The undoped stacks' and crystalline oxides' values were calculated beforehand in our DFT code, with the same PAW files. A threshold shift is the vacuum step of a blank, which is the same stack with a layer of HfO₂, less this stack's. The learned potential is poor for open 4f shells, so it melted Lu in place of Tm, and only the DFT relaxation tells the two apart. There Tm is trivalent, with its 4f electrons held in the core, so their levels are left out of the gap. The blank's layer has as many cations as this one. What HSE06 adds to the blank is taken from a blank with eight. No cell was tested for whether bonds still join the silica to the hafnia.", "check_against_measurements": "At this dose the method failed its check. With La, Al and Y, mean shifts from the blank were 0.165 V off, where predicting no shift gives 0.166, though the three came out in the measured order. From the stack with no layer, which wasn't the check's zero, they were 0.05 V off. The measured values were interpolated or scaled from other doses, and the other elements and quantities are unchecked at this one. Measured with Mg alone, in other stacks: −0.2 V (Ritzenthaler et al., ICICDT 2015) and −0.5 V (Sato et al., VLSI Symposium 2008), both at unknown doses. No measured shift was compared for Tm.", "limits": "There is no silicon channel, gate metal or fixed charge, and the layer was put at the interface by hand. The potentials have no explicit long-range electrostatics. PET-MAD's energies favour large dipoles more than r²SCAN's do, so it probably exaggerates differences between layers. The slab's free faces can set its gap. The melt's height is fixed by an assumed volume for each oxide, which the added thickness mostly repeats.", "note": "This is one small glass. Its step scatters from glass to glass by 0.6 to 1.2 V, depending on the layer, so only the mean of many is a prediction. A state's shares are as our DFT code divides it among the atoms, and another division would give other shares.", "caution": "Some of these results are doubtful; see the notes after them.", "zero_of_the_shifts": "The blank only adds HfO₂ to HfO₂, which should shift nothing, yet its vacuum step lies 0.21 ± 0.05 V from that of the stack with no layer, for an unknown cause. So the zero of these shifts is unsure by about that much, and those from the blank were mostly more negative than the measured ones.", "threshold_shift_of_all_cells_V": {"mean": -0.26, "standard_error": 0.084, "cells": 127, "mean_from_the_stack_with_no_layer": -0.047}, "r2SCAN": {"vacuum_step_hafnia_less_silica_eV": -1.668, "slab_gap_eV": 4.059, "highest_filled_state_shares": {"O": 0.94, "Si": 0.04, "Hf": 0.0, "Mg": 0.02, "Tm": 0.0}, "lowest_empty_state_shares": {"O": 0.46, "Si": 0.01, "Hf": 0.52, "Mg": 0.0, "Tm": 0.01}, "threshold_shift_V": 0.669, "largest_force_left_eV_per_angstrom": 0.092, "dopants": {"Mg": {"effective_coordination_number": 3.7, "oxygen_bond_angstrom": 1.981, "share_of_its_oxygens_on_Si": 0.75, "share_of_its_oxygens_on_Hf": 0.62}, "Tm": {"effective_coordination_number": 6.07, "oxygen_bond_angstrom": 2.26, "share_of_its_oxygens_on_Si": 0.29, "share_of_its_oxygens_on_Hf": 0.79}}, "Si_O_Si_bridges": 40, "oxygens_on_one_Si": 16, "O_O_bonds": 0}, "structure_from_the_learned_potentials": {"cell_angstrom": [10.5, 10.5, 28.0], "elements": "O O Si O O O O Si Si O O Si O O O Si O O Si Si Si O O Si O O O Si O O Si Si O O O O O Si Si O O O Si Si O O Si O O Si O O O O O O O O O Si O Si Si O O O O Si Si O O Si O Hf O Hf O Hf Hf O O Hf Hf O O O O Hf O O O O O O O Hf O Hf O Hf O Hf O O Hf O O Hf O O O Hf O Hf O O O O O Hf O O O Hf O O O O Hf Hf O Hf Hf Hf O O O Hf O O O O O Hf Mg O O O O Tm Mg Tm O", "tags": "011101000101001110010010000011001100010010101110111010100001101011110111112211121121222211222112111112122111222222221111121112121221121222211222111111111", "positions_angstrom": [[2.293, 9.936, 7.359], [8.04, 0.542, 9.971], [7.01, 5.71, 14.039], [2.873, 5.315, 10.944], [10.026, 10.475, 7.564], [9.305, 4.72, 11.99], [7.614, 9.796, 6.256], [3.198, 8.731, 6.765], [0.568, 2.601, 8.832], [4.705, 1.504, 12.741], [9.346, 1.275, 5.468], [5.589, 0.195, 12.447], [1.461, 1.271, 8.84], [9.196, 4.045, 5.599], [3.218, 3.591, 12.964], [6.621, 6.277, 9.919], [8.643, 5.809, 14.27], [6.15, 9.936, 8.411], [1.002, 10.329, 8.259], [7.814, 4.181, 11.623], [3.392, 6.002, 7.641], [3.493, 7.612, 7.918], [9.831, 9.122, 19.015], [0.441, 7.893, 5.965], [5.853, 1.203, 6.45], [0.282, 7.858, 7.606], [1.754, 5.787, 7.708], [6.083, 5.442, 6.907], [7.174, 4.764, 10.27], [5.63, 0.094, 10.816], [0.398, 6.431, 8.417], [9.341, 2.633, 6.388], [5.179, 6.654, 10.749], [3.547, 2.758, 10.582], [2.081, 8.043, 5.693], [0.166, 2.857, 7.29], [4.703, 9.292, 6.283], [2.981, 4.101, 9.861], [6.062, 10.117, 6.795], [10.09, 9.16, 5.383], [2.161, 1.191, 12.432], [6.029, 2.026, 8.91], [3.638, 6.715, 11.226], [9.2, 10.286, 6.159], [0.876, 9.456, 9.616], [1.463, 3.812, 9.396], [1.201, 8.224, 10.585], [9.614, 5.577, 7.821], [9.803, 0.802, 12.073], [3.384, 2.233, 12.15], [9.82, 2.434, 9.839], [6.267, 6.156, 8.35], [6.278, 7.109, 13.708], [4.55, 5.86, 6.44], [4.967, 9.224, 12.807], [10.116, 6.56, 5.453], [7.469, 5.895, 6.133], [5.995, 3.833, 6.91], [8.076, 2.392, 7.368], [6.473, 0.558, 9.541], [2.813, 7.925, 10.571], [9.087, 5.544, 6.244], [8.997, 1.5, 10.866], [3.85, 4.76, 8.611], [3.564, 6.829, 12.843], [0.722, 5.472, 13.683], [7.512, 7.419, 10.55], [9.752, 4.833, 13.558], [6.465, 2.39, 7.393], [7.952, 2.546, 11.666], [0.493, 6.854, 9.97], [9.771, 4.922, 17.749], [6.485, 3.877, 19.035], [9.77, 10.492, 16.692], [4.616, 0.558, 20.607], [8.108, 1.819, 22.186], [9.725, 1.465, 18.205], [1.099, 8.087, 18.547], [4.296, 8.149, 14.474], [6.354, 2.97, 22.615], [6.345, 5.042, 15.32], [1.233, 10.184, 13.29], [9.854, 4.405, 21.084], [10.328, 0.23, 14.689], [4.615, 5.807, 20.602], [9.861, 0.529, 22.56], [1.104, 0.563, 20.603], [4.61, 7.067, 22.183], [8.318, 9.052, 16.894], [0.574, 4.237, 17.03], [9.864, 8.22, 22.613], [8.111, 8.535, 20.8], [4.613, 8.534, 20.795], [6.733, 6.735, 17.911], [2.126, 6.642, 17.83], [4.609, 1.82, 22.186], [5.368, 8.967, 15.874], [2.846, 5.042, 17.008], [2.669, 9.441, 14.519], [6.458, 10.257, 16.946], [8.012, 0.84, 15.93], [1.106, 1.82, 22.185], [9.759, 3.321, 14.235], [1.105, 3.287, 20.793], [1.107, 7.07, 22.18], [0.956, 9.278, 16.911], [9.897, 3.957, 19.097], [8.11, 2.538, 18.795], [6.364, 0.529, 22.558], [4.608, 3.281, 20.791], [2.857, 5.778, 22.545], [9.861, 9.657, 21.087], [8.104, 5.813, 20.603], [2.856, 4.4, 21.081], [8.105, 3.286, 20.795], [1.099, 5.81, 20.6], [2.419, 3.96, 15.395], [2.721, 1.412, 18.709], [6.602, 9.394, 18.835], [2.655, 5.215, 13.835], [3.497, 6.362, 15.372], [2.858, 8.217, 22.611], [2.586, 3.962, 18.828], [6.449, 4.985, 17.254], [4.629, 4.149, 17.271], [6.359, 5.778, 22.559], [8.387, 4.145, 17.244], [6.358, 8.219, 22.617], [2.689, 0.05, 17.222], [6.364, 9.653, 21.089], [8.116, 0.562, 20.604], [1.114, 2.548, 18.573], [8.071, 8.011, 18.589], [6.357, 4.404, 21.086], [6.638, 1.485, 18.173], [9.856, 2.971, 22.613], [2.858, 0.528, 22.554], [8.11, 7.067, 22.187], [2.857, 2.969, 22.611], [1.245, 1.498, 16.693], [2.667, 9.326, 18.848], [1.11, 8.537, 20.789], [9.854, 5.779, 22.555], [2.861, 9.653, 21.086], [0.767, 2.987, 15.446], [7.022, 0.237, 13.13], [6.821, 4.612, 12.831], [4.544, 0.713, 16.993], [9.716, 6.502, 18.021], [8.609, 1.373, 13.846], [6.416, 8.046, 12.003], [4.667, 2.364, 18.59], [0.837, 8.654, 12.099]]}, "structure_after_r2SCAN": {"cell_angstrom": [10.5, 10.5, 28.0], "elements": "O O Si O O O O Si Si O O Si O O O Si O O Si Si Si O O Si O O O Si O O Si Si O O O O O Si Si O O O Si Si O O Si O O Si O O O O O O O O O Si O Si Si O O O O Si Si O O Si O Hf O Hf O Hf Hf O O Hf Hf O O O O Hf O O O O O O O Hf O Hf O Hf O Hf O O Hf O O Hf O O O Hf O Hf O O O O O Hf O O O Hf O O O O Hf Hf O Hf Hf Hf O O O Hf O O O O O Hf Mg O O O O Tm Mg Tm O", "tags": "011101000101001110010010000011001100010010101110111010100001101011110111112211121121222211222112111112122111222222221111121112121221121222211222111111111", "positions_angstrom": [[2.293, 9.936, 7.359], [7.989, 0.544, 10.005], [6.869, 5.776, 14.034], [2.835, 5.348, 10.927], [10.026, 10.475, 7.564], [9.162, 4.822, 11.955], [7.614, 9.796, 6.256], [3.198, 8.731, 6.765], [0.568, 2.601, 8.832], [4.58, 1.536, 12.766], [9.346, 1.275, 5.468], [5.457, 0.236, 12.414], [1.461, 1.271, 8.84], [9.196, 4.045, 5.599], [3.034, 3.603, 13.015], [6.543, 6.309, 9.928], [8.504, 5.896, 14.257], [6.15, 9.936, 8.411], [1.002, 10.329, 8.259], [7.688, 4.222, 11.634], [3.392, 6.002, 7.641], [3.493, 7.612, 7.918], [9.538, 9.352, 19.029], [0.441, 7.893, 5.965], [5.853, 1.203, 6.45], [0.282, 7.858, 7.606], [1.754, 5.787, 7.708], [6.083, 5.442, 6.907], [7.006, 4.772, 10.296], [5.522, 0.152, 10.786], [0.398, 6.431, 8.417], [9.341, 2.633, 6.388], [5.096, 6.732, 10.715], [3.518, 2.801, 10.621], [2.081, 8.043, 5.693], [0.166, 2.857, 7.29], [4.703, 9.292, 6.283], [2.963, 4.125, 9.863], [6.062, 10.117, 6.795], [10.09, 9.16, 5.383], [2.029, 1.223, 12.376], [6.029, 2.026, 8.91], [3.569, 6.76, 11.223], [9.2, 10.286, 6.159], [0.828, 9.466, 9.606], [1.448, 3.819, 9.399], [1.112, 8.242, 10.592], [9.614, 5.577, 7.821], [9.707, 0.844, 12.1], [3.26, 2.268, 12.169], [9.814, 2.423, 9.843], [6.267, 6.156, 8.35], [6.158, 7.17, 13.683], [4.55, 5.86, 6.44], [4.825, 9.274, 12.762], [10.116, 6.56, 5.453], [7.469, 5.895, 6.133], [5.995, 3.833, 6.91], [8.076, 2.392, 7.368], [6.433, 0.564, 9.542], [2.723, 7.967, 10.597], [9.087, 5.544, 6.244], [8.939, 1.534, 10.859], [3.85, 4.76, 8.611], [3.484, 6.855, 12.84], [0.594, 5.554, 13.617], [7.458, 7.422, 10.574], [9.61, 4.941, 13.519], [6.465, 2.39, 7.393], [7.895, 2.59, 11.656], [0.448, 6.852, 9.972], [9.49, 5.143, 17.746], [6.196, 4.101, 19.049], [9.512, 10.708, 16.701], [4.311, 0.807, 20.616], [7.803, 2.069, 22.194], [9.44, 1.697, 18.225], [0.806, 8.306, 18.579], [4.074, 8.29, 14.439], [6.049, 3.22, 22.623], [6.174, 5.138, 15.319], [0.981, 10.287, 13.225], [9.549, 4.655, 21.092], [10.122, 0.364, 14.708], [4.311, 6.057, 20.61], [9.556, 0.779, 22.569], [0.8, 0.813, 20.611], [4.305, 7.317, 22.192], [8.043, 9.278, 16.913], [0.289, 4.457, 17.018], [9.559, 8.47, 22.621], [7.807, 8.785, 20.808], [4.308, 8.784, 20.803], [6.47, 6.956, 17.888], [1.815, 6.883, 17.811], [4.304, 2.069, 22.194], [5.12, 9.193, 15.816], [2.574, 5.292, 17.002], [2.435, 9.503, 14.405], [6.186, 10.476, 16.934], [7.77, 1.056, 15.914], [0.801, 2.07, 22.193], [9.594, 3.433, 14.197], [0.8, 3.537, 20.802], [0.802, 7.32, 22.188], [0.706, 9.506, 16.956], [9.613, 4.2, 19.108], [7.822, 2.762, 18.803], [6.06, 0.779, 22.566], [4.303, 3.531, 20.8], [2.553, 6.027, 22.554], [9.556, 9.907, 21.095], [7.799, 6.063, 20.611], [2.552, 4.65, 21.089], [7.801, 3.536, 20.804], [0.795, 6.06, 20.608], [2.208, 4.128, 15.432], [2.431, 1.644, 18.756], [6.301, 9.618, 18.827], [2.52, 5.282, 13.828], [3.278, 6.527, 15.374], [2.553, 8.467, 22.62], [2.293, 4.192, 18.84], [6.176, 5.202, 17.252], [4.346, 4.417, 17.312], [6.054, 6.028, 22.568], [8.108, 4.366, 17.258], [6.053, 8.469, 22.625], [2.411, 0.275, 17.306], [6.059, 9.903, 21.097], [7.811, 0.812, 20.613], [0.825, 2.783, 18.596], [7.778, 8.24, 18.598], [6.052, 4.654, 21.094], [6.361, 1.724, 18.146], [9.551, 3.221, 22.621], [2.553, 0.778, 22.562], [7.805, 7.317, 22.196], [2.552, 3.219, 22.62], [0.964, 1.706, 16.732], [2.388, 9.533, 18.906], [0.806, 8.787, 20.798], [9.55, 6.029, 22.564], [2.556, 9.903, 21.095], [0.56, 3.164, 15.457], [6.906, 0.261, 13.072], [6.713, 4.609, 12.871], [4.258, 0.917, 17.027], [9.427, 6.724, 18.037], [8.42, 1.486, 13.829], [6.356, 8.121, 11.997], [4.378, 2.616, 18.603], [0.673, 8.698, 12.077]]}, "notes_on_the_results": {"known_limit": "Where our DFT code holds a lanthanide's 4f shell in the core, it uses pslibrary's PAW files with an added f projector. That projector was set by agreement with VASP, so a repeat in VASP isn't wholly independent. "}, "run_times": ["melt and quench of 2 cells with the learned potential PET-MAD, 64 runs (153 atoms): 1,889 to 3,567 s each on 4 vCPUs (AMD EPYC, Intel Xeon).", "r²SCAN relaxation in our DFT code, 128 runs (153 atoms): 100 to 646 s each on 16 vCPUs (AMD EPYC, Intel Xeon).", "HSE06 single point in our DFT code, 4 runs (153 atoms): 414 to 759 s each on 16 vCPUs (AMD EPYC)."]}